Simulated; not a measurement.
{"formula": "Rb2Cu(SO4)2·6H2O", "space_group": "P2_1/c", "property": "refractive index and optical absorption", "method": {"name": "r²SCAN by independent particles, moved to HSE06's gap, without excitons, local fields, phonons or spin–orbit coupling", "program": "dft", "known_error": "We have no test on magnets, and in our tests on 54 other crystals with direct gaps over 1.2 eV, it missed the refractive index measured below the gap by 3% on average."}, "notes": ["The onsets share the error of HSE06's gap. In our tests on nine magnetic oxides of copper, HSE06's gap was always wider than the measured one, by 1.4 eV on average.", "The remaining notes are on the crystal's structure and ground state.", "r²SCAN can choose the wrong magnetic order, or give one to a crystal that really has none."], "caution": "Some of these results are doubtful; see the notes after them.", "values": {"refractive_index_at_long_wavelengths": 1.47, "electronic_permittivity": 2.16, "refractive_index_at_589_nm": 1.48, "birefringence_at_long_wavelengths": 0.008, "birefringence_at_589_nm": 0.008, "abbe_number": 98, "onset_of_direct_absorption_at_1_per_μm_eV": 5.81, "onset_above_band_gap_eV": 1.27, "onset_of_direct_absorption_at_10_per_μm_eV": 9.85, "direct_absorption_at_589_nm_per_μm": 0, "efficiency_of_an_ideal_solar_cell_0.5_μm_thick_by_direct_absorption_percent": 0.0}, "measured": ["Measured: refractive index 1.5036 (at 589 nm, greatest principal value).", "Measured: refractive index 1.4906 (at 589 nm, middle principal value).", "Measured: size of the birefringence 0.015 (monoclinic Tutton's salt, single crystal, at 589 nm)."], "structure": {"cell": {"a": 6.213, "b": 12.296, "c": 9.231, "beta": 105.08}, "sites": [["Rb", "4e", 0.3484, 0.1509, 0.6178], ["Cu", "2a", 0, 0, 0], ["H", "4e", 0.009, 0.6921, 0.6719], ["H", "4e", 0.0765, 0.6016, 0.793], ["H", "4e", 0.0821, 0.1235, 0.2303], ["H", "4e", 0.3101, 0.6398, 0.5338], ["H", "4e", 0.3137, 0.0909, 0.1972], ["H", "4e", 0.3266, 0.5597, 0.4035], ["S", "4e", 0.274, 0.6377, 0.1117], ["O", "4e", 0.0262, 0.1177, 0.8046], ["O", "4e", 0.0548, 0.6681, 0.1366], ["O", "4e", 0.1576, 0.1117, 0.1503], ["O", "4e", 0.2432, 0.5728, 0.9736], ["O", "4e", 0.287, 0.5634, 0.5003], ["O", "4e", 0.4015, 0.5712, 0.241], ["O", "4e", 0.4042, 0.7373, 0.1022]], "relaxed_in": "r²SCAN", "starting_structure": "a calculated one from the Materials Project"}, "ground_state": {"method": "r²SCAN", "program": "dft", "energy_above_hull_meV_per_atom": 0, "magnetic_order": "ferromagnetic", "kind_of_order_is_decided_in_this_method": false}, "notes_on_the_results": {"notes": ["Every transition is moved up by 3.08 eV, which makes the least direct gap 4.55 eV, as in HSE06. That is also its band gap, to within 0.02 eV.", "The transition across r²SCAN's least direct gap, at Γ, is forbidden or nearly so: its Kane energy 2|p|²/m is under 0.01 eV. No transition at that point up to 3.0 eV higher has a mean Kane energy of 1 eV.", "Direct absorption that is under 1 per μm, but can still matter in a thick piece, begins at the least direct gap of 4.55 eV.", "The polarisations' onsets lie close together: their spread, from where one reaches 1 per μm to where all do, is 0.05 eV.", "Up to 12 eV, the mean ε₂, smoothed by 0.1 eV, has peaks of 0.11 at 6.0 eV, 0.24 at 7.2 eV and 0.52 at 10.0 eV.", "The shift exceeds the gap that it corrects, so the strength of the absorption near the edge is uncertain. Where that absorption is strong, the index is uncertain too, even at long wavelengths. In a magnet one shift for all transitions is crude, and those within an ion's own shell, which colour many such crystals, are missing.", "The remaining notes are on the crystal's structure and ground state.", "The magnetic order is undecided, since the lowest states are too close to rank with confidence.", "Without a U, the gap in r²SCAN of a compound with moments on an open d shell can be several times too narrow."]}, "run_times": {"this_property": ["HSE06 single point with band energies (62 atoms, 12 k-points, bands at 7 k-points, spin-polarised): 1.7 min on 32 vCPUs (Intel Xeon).", "r²SCAN single point with independent-particle optics (62 atoms, 63 k-points, 305 bands, k·p interpolation between the k-points, spin-polarised): 2.6 min on 16 vCPUs (Intel Xeon).", "r²SCAN single point with independent-particle optics (62 atoms, 63 k-points, 1 k-point for the optics, 75 empty bands, spin-polarised): 2.0 min on 16 vCPUs (Intel Xeon).", "Together these used 2.1 vCPU-hours."]}}